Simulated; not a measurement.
{"formula": "Pt6Cu2Al", "space_group": "P4_2/mnm", "property": "plasma frequency and Fermi velocity", "method": {"name": "r²SCAN", "program": "The DFT code and BoltzTraP2 26.3.1", "known_error": "In our tests on 28 metals, its plasma frequencies missed the measured ones by 13% in the median and were mostly too high, most of all in the magnets Fe and FeSn, at 1.7 and 2.6 times the measured."}, "notes": ["BoltzTraP2 interpolated the bands from 3588 irreducible k-points. The sums over the Fermi surface are at 300 K, without spin–orbit coupling. The plasma frequency is Drude's, unscreened. All electrons are taken to have one mean free path λ, which isn't calculated. Correlations that make electrons heavier are left out."], "values": {"plasma_frequency_eV": 3.99, "rms_fermi_velocity_1e5_m_per_s": 4.11, "resistivity_times_mean_free_path_1e-16_ohm_m2": 14.2, "lowest_plasma_frequency_eV": 3.9, "highest_plasma_frequency_eV": 4.04, "resistivity_times_mean_free_path_along_best_axis_1e-16_ohm_m2": 13.7, "resistivity_times_mean_free_path_along_worst_axis_1e-16_ohm_m2": 14.5}, "structure": {"cell": {"a": 8.073, "c": 3.921}, "sites": [["Pt", "4f", 0.3549, 0.3549, 0], ["Pt", "8i", 0.0103, 0.3245, 0], ["Cu", "4g", 0.3182, 0.6818, 0], ["Al", "2a", 0, 0, 0]], "relaxed_in": "r²SCAN", "starting_structure": "a calculated one from the Alexandria database"}, "ground_state": {"method": "r²SCAN", "program": "dft", "energy_above_hull_meV_per_atom": 3, "magnetic_order": "none"}, "notes_on_the_results": {"notes": ["The plasma frequency is 4.04 eV in the ab plane and 3.90 along c, with a root mean square of 3.99. On their own k-mesh, these sums have 0.51 states per eV and atom at the Fermi level.", "The resistivity times λ is 14.5 × 10⁻¹⁶ Ω m² in the ab plane and 13.7 along c, with a harmonic mean of 14.2."]}, "run_times": {"this_property": ["r²SCAN single point with band energies, 18 runs (18 atoms, 180 k-points): from 15 s (bands at 42 k-points) to 94 s (bands at 598 k-points) on 16 vCPUs, summing to 12 min.", "BoltzTraP2, band interpolation and Boltzmann transport, 5 runs (18 atoms, 10 bands): from 4 s (42 irreducible k-points) to 16 s (1,341 irreducible k-points) on 4 vCPUs (AMD EPYC), summing to 43 s.", "BoltzTraP2, band interpolation and Boltzmann transport (18 atoms, 10 bands, 3,588 irreducible k-points): 90 s on 32 vCPUs (AMD EPYC).", "Together these used 4.1 vCPU-hours."]}}